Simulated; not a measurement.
{"formula": "Tl3Cd2MnF9", "space_group": "P-3m1", "property": "band gap", "method": {"name": "HSE06, without phonons or spin–orbit coupling, but for the values that name the coupling", "program": "dft", "known_error": "In our tests on 44 magnetic insulators of 3d metals, HSE06 missed the measured gap, mostly an edge of absorption, by 0.7 eV on average, and was usually too wide."}, "notes": ["Whether the gap is direct is judged in the zone of the magnetic cell, which is twice as large as the crystal's primitive cell and folds its bands.", "Excitations within a partly filled d shell can absorb light far below this gap.", "That is with the moments along c, and is only an estimate, since a magnet's band edges may be other states in the two methods.", "The remaining notes are on the crystal's structure and ground state.", "r²SCAN+U can choose the wrong magnetic order, or give one to a crystal that really has none."], "caution": "The crystal's structure or ground state is in some doubt; see the notes after the results.", "structure": {"cell": {"a": 6.153, "c": 7.534}, "sites": [["Tl", "1a", 0, 0, 0], ["Tl", "2d", "1/3", "2/3", 0.3301], ["Cd", "2d", "1/3", "2/3", 0.8254], ["Mn", "1b", 0, 0, 0.5], ["F", "3e", 0.5, 0, 0], ["F", "6i", 0.1615, 0.8385, 0.6605]], "relaxed_in": "r²SCAN+U (U = 1.7 eV on Mn)", "starting_structure": "a calculated one from the Alexandria database"}, "values": {"band_gap_eV": 3.51, "gap_type": "indirect", "least_direct_gap_eV": 3.6, "band_gap_with_spin_orbit_eV": 3.34, "sizes_of_the_largest_moments_within_atomic_spheres_μB": {"Mn": 4.25}}, "ground_state": {"method": "r²SCAN+U", "program": "dft", "energy_above_hull_meV_per_atom": 3, "band_gap_eV": 2.57, "band_gap_with_spin_orbit_eV": 2.4, "magnetic_order": "antiferromagnetic"}, "notes_on_the_results": {"notes": ["The gap with spin–orbit coupling is HSE06's, less the 0.17 eV that the coupling takes from the gap in r²SCAN+U on this structure.", "The remaining notes are on the crystal's structure and ground state.", "The ground state's band edges weren't searched for again with spin–orbit coupling, so its gap with that may be too wide."]}, "run_times": {"this_property": ["HSE06 single point with band energies (30 atoms, 24 k-points, bands at 4 k-points, spin-polarised): 4.0 min on 32 vCPUs (Intel Xeon)."]}}